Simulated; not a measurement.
{"formula": "InP", "crystal": "InP", "space_group": "F-43m", "property": "how much a point defect lowers the lattice thermal conductivity", "of": {"defect": "Ga on In's site", "site": "4a (0, 0, 0)", "charge": 0, "unpaired_electrons": 0, "guest's_distance_from_that_site_in_r²SCAN_Å": 0.0, "masses_amu": {"Ga": 69.7, "In": 114.8}, "1e20_per_cm3_as_percent_of_the_atoms": 0.26}, "series": ["Defects on In's site in InP, at a charge of 0, as scatterers of heat", "Ga on In's site in InP, at each charge, as a scatterer of heat", "Ga on In's site in different crystals, at a charge of 0, as a scatterer of heat"], "method": {"programs": "VASP 6.6.1 for the forces, phono3py 4.13 for three-phonon scattering and the Boltzmann equation, FourPhonon 1.3 for four-phonon scattering, and our own scripts for the sum over the three lowest branches, isotope scattering (by Tamura's formula), relaxations, force constants and T-matrix", "steps": ["The defect's spin and starting structure were taken from a separate search of ours in VASP, among several structures. By that search's energies in r²SCAN+rVV10, set against HSE06's band edges, this is its stable charge for Fermi levels from 0 to 1.42 eV above the valence-band top, in a gap of 1.42 eV.", "It was relaxed in r²SCAN in supercells of 64 and 216 sites, and from r²SCAN's structure in HSE06 and in PBEsol in 64, each at that method's own lattice constants. Since one k-point can distort a defect in the small supercell, r²SCAN relaxed it there with 4 symmetric ones, and the force that one alone then leaves was taken out of the other two methods' relaxations. Its distances and stretching constants are given for the large supercell in r²SCAN, and for the small one in the other two.", "In each of those, force constants were calculated for the guest and its first neighbours, and for any far-moved or spin-bearing atoms and their neighbours, by moves of ±0.02 Å, with symmetry used for equivalent atoms. In r²SCAN's small supercell that was done for the nearest 17 atoms, out to about the second neighbours, and every method takes the outer ones' part from there. HSE06 and PBEsol take the change from the small supercell to the large one from r²SCAN. Further out, to about 12 Å, the change in the force constants comes from the defect's strain and the pure crystal's third-order constants.", "Each phonon's rate of scattering is the T-matrix's, which holds to all orders for one defect in an endless crystal (after Mingo and others, 2010). It's averaged over the defect's orientations, multiplied by the concentration, and added to the phonon's other rates. A rate that is given for a frequency is a weighted mean over the phonons within about 12% of it, each scaled to it as the fourth power (or within about 20% and as the square, for the pure crystal's). So near a sharp resonance it can be far from the rate at that very frequency. Mass and bonds interfere, so their separate parts don't add up to the whole. A resonance here is a frequency at which one scattering channel's phase shift rises through an odd multiple of π/2, where that channel scatters as strongly as it can. It may be sharp or very broad, and is counted only if the shift goes on by at least 0.1π before it falls back. The shifts are found with the crystal's spectrum smoothed over about 0.2% of its highest frequency, so a resonance that needs a sharper feature of that spectrum, such as a flat band's edge, isn't counted. In 200 tests on coarser grids of frequencies and wavevectors, 96% gave the same result within 3%. In the others the lowest resonance moved by up to 60%, or was found on only one grid.", "The pure crystal was relaxed in each method, at 0 K and with no thermal expansion. HSE06's was relaxed in r²SCAN with the hybrid's change in the forces and stress added, as found in a supercell of 64 atoms.", "Its harmonic force constants come from moving each atom by ±0.02 Å, in r²SCAN in a supercell of 216 atoms. HSE06's and PBEsol's are those, plus the method's own difference from r²SCAN in 64 atoms. Each supercell has one k-point, away from Γ, and a cutoff of 420 eV. The host's In has its d shell in the PAW core. The dipoles' long-range part has VASP's Born charges in PBEsol, and the electronic permittivity in r²SCAN from our DFT code. It's multiplied by 1.01 in HSE06 and 0.87 in PBEsol, as fitted to their distant force constants.", "Its third- and fourth-order constants were fitted to the forces in small, randomly shaken supercells, in r²SCAN and in PBEsol. HSE06 has no fit of its own. It takes r²SCAN's, with the third order multiplied by 1.04, the ratio of the two methods' cubic forces in one shaken supercell.", "The conductivity is the lattice's alone, with three-phonon, four-phonon and natural isotope scattering, and is a mean over directions unless one is named. Relaxation times were summed over a mesh of 29,791 wavevectors, except in the three lowest branches, which our own script summed over 6,000 distinct ones that crowd towards Γ. There the three- and four-phonon rates are interpolated, with the three-phonon ones near Γ calculated on meshes two and four times as fine. For longer waves than were calculated, both are taken to fall as the square of the frequency. What the full solution of the Boltzmann equation adds to the relaxation times' result was taken from a mesh of 9,261 wavevectors, and the tunnelling between branches was added."], "known_error": "This method missed our pass mark against measurements at 300 K. For 11 impurities that give few free carriers, r²SCAN's added thermal resistivity is typically off by a factor of 1.6, either way, where the mark was 1.5. The worst three are off by 2.5 to 3, and the conductivity itself typically by 22%. Of 21 pairs of their samples that differ clearly, 15 are in the right order. A twelfth impurity gave no result. The change in the force constants is cut off beyond the nearest atoms, in every method alike. Against r²SCAN's own forces for a frozen sound wave, on ten dopants, that put the bonds' part of the scattering off by about 10% in the middle of the acoustic band, and by a typical factor of 1.5 (2.7 at worst) at the lowest frequencies tested, either way. Against published calculations of 12 defects, r²SCAN's added resistivity is within 40% for nine. For three shallow dopants it's about two to four times smaller than theirs, which we haven't explained."}, "results": {"r²SCAN": {"mean_conductivity_at_300_K_W_per_m_K": {"pure": 63.4, "1e17 per cm³": 63.4, "1e18 per cm³": 62.8, "1e19 per cm³": 58.4, "1e20 per cm³": 39.5, "1e21 per cm³": 17.9}, "defects_per_cm3_that_lower_it_by": {"a tenth": 1.3e+19, "half": 2e+20}, "with_1e20_defects_per_cm3": {"fall_at_300_K_percent": 38, "added_thermal_resistivity_at_300_K_m_K_per_kW": 9.6, "conductivity_at_300_K_with_part_of_the_scattering_W_per_m_K": {"the change of mass alone": 46.0, "the change of the bonds alone": 49.5}, "other_conductivities_W_per_m_K": {"at 200 K": {"pure": 114, "with_defects": 58.0}, "at 400 K": {"pure": 41.8, "with_defects": 29.5}, "at 600 K": {"pure": 23.1, "with_defects": 18.7}, "with boundaries that limit free paths to 20 nm, at 300 K": {"pure": 5.05, "with_defects": 4.17}, "with boundaries that limit free paths to 100 nm, at 300 K": {"pure": 14.2, "with_defects": 10.2}, "with boundaries that limit free paths to 1000 nm, at 300 K": {"pure": 36.9, "with_defects": 23.4}}, "below_which_half_of_the_heat_is_carried_by_relaxation_times_at_300_K": {"frequency_THz": {"pure": 1.5}, "free_path_nm": {"pure": 620}}, "mean_scattering_rates_of_phonons_at_300_K_per_ns": {"0.5 THz": {"by_the_defects": 0.015, "by_their_mass_alone": 0.0078, "by_their_bonds_alone": 0.0061, "in_the_pure_crystal": 1.2}, "1 THz": {"by_the_defects": 0.36, "by_their_mass_alone": 0.16, "by_their_bonds_alone": 0.15, "in_the_pure_crystal": 5.0}, "1.5 THz": {"by_the_defects": 3.8, "by_their_mass_alone": 1.4, "by_their_bonds_alone": 2.1, "in_the_pure_crystal": 5.9}, "2 THz": {"by_the_defects": 21, "by_their_mass_alone": 9.6, "by_their_bonds_alone": 15, "in_the_pure_crystal": 20}}}, "lowest_resonance": {"frequency_THz": 2.9}, "the_guest's_neighbours": [{"to": "4 P", "distance_Å": 2.41, "stretching_constant_eV_per_Å2": 4.8}], "In's_neighbours_in_the_pure_crystal": [{"to": "4 P", "distance_Å": 2.58, "stretching_constant_eV_per_Å2": 5.6}], "principal_stiffnesses_against_moving_that_atom_alone_eV_per_Å2": {"Ga": [8.7, 8.7, 8.7], "In in the pure crystal": [9.1, 9.1, 9.1]}}, "HSE06": {"mean_conductivity_at_300_K_W_per_m_K": {"pure": 70.2, "1e17 per cm³": 70.1, "1e18 per cm³": 69.6, "1e19 per cm³": 65.1, "1e20 per cm³": 44.8, "1e21 per cm³": 20.0}, "defects_per_cm3_that_lower_it_by": {"a tenth": 1.5e+19, "half": 2.2e+20}, "with_1e20_defects_per_cm3": {"fall_at_300_K_percent": 36, "added_thermal_resistivity_at_300_K_m_K_per_kW": 8.1, "conductivity_at_300_K_with_part_of_the_scattering_W_per_m_K": {"the change of mass alone": 50.9, "the change of the bonds alone": 57.6}, "other_conductivities_W_per_m_K": {"at 200 K": {"pure": 124, "with_defects": 65.6}, "at 400 K": {"pure": 46.4, "with_defects": 33.3}, "at 600 K": {"pure": 26.5, "with_defects": 21.5}, "with boundaries that limit free paths to 20 nm, at 300 K": {"pure": 5.17, "with_defects": 4.33}, "with boundaries that limit free paths to 100 nm, at 300 K": {"pure": 14.8, "with_defects": 10.8}, "with boundaries that limit free paths to 1000 nm, at 300 K": {"pure": 39.8, "with_defects": 25.9}}, "below_which_half_of_the_heat_is_carried_by_relaxation_times_at_300_K": {"frequency_THz": {"pure": 1.6}, "free_path_nm": {"pure": 690}}, "mean_scattering_rates_of_phonons_at_300_K_per_ns": {"0.5 THz": {"by_the_defects": 0.011, "by_their_mass_alone": 0.007, "by_their_bonds_alone": 0.004, "in_the_pure_crystal": 1.1}, "1 THz": {"by_the_defects": 0.26, "by_their_mass_alone": 0.14, "by_their_bonds_alone": 0.094, "in_the_pure_crystal": 4.9}, "1.5 THz": {"by_the_defects": 2.5, "by_their_mass_alone": 1.1, "by_their_bonds_alone": 1.1, "in_the_pure_crystal": 4.6}, "2 THz": {"by_the_defects": 15, "by_their_mass_alone": 7.1, "by_their_bonds_alone": 9.0, "in_the_pure_crystal": 17}}}, "lowest_resonance": {"frequency_THz": 3.0}, "the_guest's_neighbours": [{"to": "4 P", "distance_Å": 2.42, "stretching_constant_eV_per_Å2": 4.7}], "In's_neighbours_in_the_pure_crystal": [{"to": "4 P", "distance_Å": 2.56, "stretching_constant_eV_per_Å2": 5.8}], "principal_stiffnesses_against_moving_that_atom_alone_eV_per_Å2": {"Ga": [8.8, 8.8, 8.8], "In in the pure crystal": [9.4, 9.4, 9.4]}}, "PBEsol": {"mean_conductivity_at_300_K_W_per_m_K": {"pure": 52.4, "1e17 per cm³": 52.4, "1e18 per cm³": 52.0, "1e19 per cm³": 48.7, "1e20 per cm³": 34.0, "1e21 per cm³": 16.3}, "defects_per_cm3_that_lower_it_by": {"a tenth": 1.5e+19, "half": 2.5e+20}, "with_1e20_defects_per_cm3": {"fall_at_300_K_percent": 35, "added_thermal_resistivity_at_300_K_m_K_per_kW": 10, "conductivity_at_300_K_with_part_of_the_scattering_W_per_m_K": {"the change of mass alone": 39.2, "the change of the bonds alone": 41.7}, "other_conductivities_W_per_m_K": {"at 200 K": {"pure": 97.6, "with_defects": 51.5}, "at 400 K": {"pure": 34.2, "with_defects": 25.0}, "at 600 K": {"pure": 18.5, "with_defects": 15.4}, "with boundaries that limit free paths to 20 nm, at 300 K": {"pure": 4.65, "with_defects": 3.89}, "with boundaries that limit free paths to 100 nm, at 300 K": {"pure": 12.4, "with_defects": 9.1}, "with boundaries that limit free paths to 1000 nm, at 300 K": {"pure": 30.6, "with_defects": 20.2}}, "below_which_half_of_the_heat_is_carried_by_relaxation_times_at_300_K": {"frequency_THz": {"pure": 1.4}, "free_path_nm": {"pure": 630}}}, "lowest_resonance": {"frequency_THz": 2.8}, "the_guest's_neighbours": [{"to": "4 P", "distance_Å": 2.4, "stretching_constant_eV_per_Å2": 4.7}], "In's_neighbours_in_the_pure_crystal": [{"to": "4 P", "distance_Å": 2.57, "stretching_constant_eV_per_Å2": 5.6}], "principal_stiffnesses_against_moving_that_atom_alone_eV_per_Å2": {"Ga": [8.5, 8.5, 8.5], "In in the pure crystal": [8.9, 8.9, 8.9]}}}, "structure": {"host": {"cell_in_Å": {"r²SCAN": {"a": 5.947}, "HSE06": {"a": 5.922}, "PBEsol": {"a": 5.932}}, "sites_in_r²SCAN": [["In", "4a", 0.0, 0.0, 0.0], ["P", "4c", 0.25, 0.25, 0.25]], "starting_structure": "a measured one from the Crystallography Open Database"}, "the_guest's_place_in_r²SCAN_as_fractions_of_the_cell": [0.0, 0.0, 0.0], "nearby_atoms_in_r²SCAN_in_Å_from_the_guest_with_x_along_a_and_y_in_the_plane_of_a_and_b": [["Ga", 0.0, 0.0, 0.0], ["P", 1.39, 1.39, 1.39], ["P", -1.39, -1.39, 1.39], ["P", -1.39, 1.39, -1.39], ["P", 1.39, -1.39, -1.39], ["In", 2.93, 2.94, 0.0], ["In", -2.94, -2.94, 0.0], ["In", -2.94, 0.0, -2.93], ["In", 0.0, 2.93, -2.93], ["In", 2.93, 0.0, 2.94], ["In", 0.0, -2.94, 2.94], ["In", 2.93, -2.94, 0.0], ["In", 0.0, -2.94, -2.93], ["In", 2.93, 0.0, -2.94], ["In", -2.94, 2.93, 0.0], ["In", -2.94, 0.0, 2.94], ["In", 0.0, 2.93, 2.94]]}, "notes": {"on all the methods": ["These values are for this defect alone, spread at random, with no clusters or precipitates. The higher concentrations may be far more than the crystal can dissolve.", "Spin–orbit coupling is left out.", "In r²SCAN, the added resistivity at 1e20 per cm³ changes by 1.3% without the finest mesh of wavevectors, by relaxation times, and by 2% if the second neighbours' own force constants come from the strain alone.", "The pure crystal's own force constants and scattering rates were calculated once beforehand, in 161 core-hours, which the runs below leave out."]}, "run_times": ["r²SCAN relaxation in VASP, 2 runs (64 to 216 atoms): 487 to 1,946 s each on 32 vCPUs (AMD EPYC).", "r²SCAN relaxation in VASP (64 atoms): 204 s on 16 vCPUs (AMD EPYC).", "r²SCAN force constants in VASP (64 atoms): 734 s on 16 vCPUs (AMD EPYC).", "the change in the force constants, and the supercell's stability, 4 runs: 1 to 2 s each on 4 vCPUs (AMD EPYC, Intel Xeon).", "r²SCAN force constants in VASP, 2 runs (216 atoms): 1,072 to 1,639 s each on 32 vCPUs (AMD EPYC, Intel Xeon).", "the T-matrix, and the Boltzmann equation in phono3py, 3 runs: 274 to 479 s each on 16 vCPUs (AMD EPYC, Intel Xeon).", "the scattering's phase shifts, for any resonances, 3 runs: 84 to 90 s each on 16 vCPUs (Intel Xeon).", "HSE06 relaxation in VASP (64 atoms): 316 s on 16 vCPUs (Intel Xeon).", "HSE06 force constants in VASP (64 atoms): 1,183 s on 16 vCPUs (AMD EPYC).", "PBEsol relaxation in VASP (64 atoms): 110 s on 16 vCPUs (AMD EPYC).", "PBEsol force constants in VASP (64 atoms): 197 s on 16 vCPUs (AMD EPYC)."]}